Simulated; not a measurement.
{"formula": "Ba2MnO4", "space_group": "Pnma", "property": "electric field gradients and quadrupole couplings", "method": {"name": "r²SCAN+U (U = 1.7 eV on Mn)", "program": "dft", "known_error": "In our tests on 74 crystals, none a known magnet or with a U, 83 quadrupole couplings lay typically 10% from the measured ones, but small ones can be far off, and in four salts with nearly degenerate d orbitals Fe's Mössbauer splittings were mostly 1.6 to 3 times too large."}, "notes": ["The gradients are for atoms at rest. Vzz is the tensor's principal value of largest size. A coupling is the size of eQVzz/h, for the isotope's tabulated quadrupole moment Q (Stone, IAEA, INDC(NDS)-0833, 2021). A site's number counts its element's sites in the structure's order.", "The gradients are those of the magnetic state, whose order, uneven filling of the orbitals or slight distortion can give a site a gradient or an asymmetry that the structure's symmetry forbids. Where it makes a site's atoms differ, the largest is given. An NQR line leaves out the hyperfine field of that order, which would split it.", "The remaining notes are on the crystal's structure and ground state.", "In our tests on oxides, the gap in r²SCAN with a U missed measured ones by 0.5 eV on average, and was about as often too wide as too narrow.", "r²SCAN+U can choose the wrong magnetic order, or give one to a crystal that really has none."], "caution": "Some of these results are doubtful; see the notes after them.", "structure": {"cell": {"a": 7.671, "b": 5.786, "c": 10.495}, "sites": [["Ba", "4c", -0.0003, 0.25, 0.1977], ["Ba", "4c", 0.1417, 0.25, 0.5826], ["Mn", "4c", 0.2119, 0.25, 0.9246], ["O", "4c", 0.3243, 0.25, 0.0789], ["O", "4c", 0.4831, 0.25, 0.6082], ["O", "8d", 0.2014, 0.5, 0.3582]], "relaxed_in": "r²SCAN+U (U = 1.7 eV on Mn)", "starting_structure": "a guess, made by putting other elements into another crystal's structure, and relaxing or resizing it with learned potentials"}, "values": {"sites": {"Ba1": {"Vzz_1e21_V_per_m2": -11.1, "asymmetry": 0.28, "isotope": "137Ba", "quadrupole_coupling_size_MHz": 63.6, "highest_NQR_line_MHz": 32.2}, "Ba2": {"Vzz_1e21_V_per_m2": -6.2, "asymmetry": 0.99, "isotope": "137Ba", "quadrupole_coupling_size_MHz": 35.4, "highest_NQR_line_MHz": 20.4}, "Mn": {"Vzz_1e21_V_per_m2": -9.8, "asymmetry": 0.57, "Vzz_axis": "at 84° to its shortest bond (to O)", "isotope": "55Mn", "quadrupole_coupling_size_MHz": 78.2, "highest_NQR_line_MHz": 22.2}, "O1": {"Vzz_1e21_V_per_m2": 3.39, "asymmetry": 0.2, "isotope": "17O", "quadrupole_coupling_size_MHz": 2.1, "highest_NQR_line_MHz": 0.625}, "O2": {"Vzz_1e21_V_per_m2": -2.72, "asymmetry": 0.92, "isotope": "17O", "quadrupole_coupling_size_MHz": 1.68, "highest_NQR_line_MHz": 0.451}, "O3": {"Vzz_1e21_V_per_m2": 7.49, "asymmetry": 0.38, "isotope": "17O", "quadrupole_coupling_size_MHz": 4.63, "highest_NQR_line_MHz": 1.35}}}, "ground_state": {"method": "r²SCAN+U", "program": "dft", "energy_above_hull_meV_per_atom": 89, "magnetic_order": "antiferromagnetic"}, "notes_on_the_results": {"notes": ["By Löwdin's projections, Mn's d orbitals hold 5.12 electrons, and dxy + dx²−y² − (dxz + dyz)/2 − dz² is −0.09, with z along the axis of Vzz. These counts move charge from anions to cations, so they compare only between sites with like neighbours, and to about 0.03 electron. A positive imbalance makes Vzz more positive, but uneven p orbitals, which aren't counted, often outweigh it.", "Where the asymmetry is near 1, Vzz's sign and axis say little.", "The remaining notes are on the crystal's structure and ground state.", "Another structure of this formula, one from the Materials Project in space group I4/mmm, lies 62 meV per atom below the crystal.", "The electrons with a U may settle in several states, and this is the lowest that a search found in this cell."]}, "run_times": {"this_property": ["r²SCAN+U single point with electric field gradients (28 atoms, 90 k-points, spin-polarised): 65 s on 16 vCPUs (Intel Xeon).", "r²SCAN+U single point (28 atoms, 90 k-points, spin-polarised): 2.7 min on 16 vCPUs (Intel Xeon).", "Together these used 60 vCPU-minutes."]}}